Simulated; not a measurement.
{"formula": "Au6InGe2", "space_group": "C2/m", "property": "plasma frequency and Fermi velocity", "method": {"name": "r²SCAN", "program": "The DFT code and BoltzTraP2 26.3.1", "known_error": "In our tests on 28 metals, its plasma frequencies missed the measured ones by 13% in the median and were mostly too high, most of all in the magnets Fe and FeSn, at 1.7 and 2.6 times the measured."}, "notes": ["BoltzTraP2 interpolated the bands from 7046 irreducible k-points. The sums over the Fermi surface are at 300 K, without spin–orbit coupling. The plasma frequency is Drude's, unscreened. All electrons are taken to have one mean free path λ, which isn't calculated. Correlations that make electrons heavier are left out."], "caution": "The crystal's structure or ground state is in some doubt; see the notes after the results.", "values": {"plasma_frequency_eV": 5.3, "rms_fermi_velocity_1e5_m_per_s": 8.34, "resistivity_times_mean_free_path_1e-16_ohm_m2": 15.7, "lowest_plasma_frequency_eV": 4.05, "highest_plasma_frequency_eV": 6.23, "resistivity_times_mean_free_path_along_best_axis_1e-16_ohm_m2": 12.3, "resistivity_times_mean_free_path_along_worst_axis_1e-16_ohm_m2": 24.1}, "structure": {"cell": {"a": 10.503, "b": 3.84, "c": 9.368, "beta": 109.52}, "sites": [["Au", "4i", 0.0444, 0, 0.6861], ["Au", "4i", 0.2577, 0, 0.3095], ["Au", "4i", 0.2997, 0, 0.9268], ["In", "2a", 0, 0, 0], ["Ge", "4i", 0.3727, 0, 0.6004]], "relaxed_in": "r²SCAN", "starting_structure": "a calculated one from the Alexandria database"}, "ground_state": {"method": "r²SCAN", "program": "dft", "energy_above_hull_meV_per_atom": 77, "magnetic_order": "none"}, "notes_on_the_results": {"notes": ["The plasma frequency is 6.23 eV along b, 5.40 at 9° from a and 4.05 at 9° from the normal to the ab plane, with a root mean square of 5.30. On their own k-mesh, these sums have 0.31 states per eV and atom at the Fermi level.", "The resistivity times λ is 12.3 × 10⁻¹⁶ Ω m² along b, 14.8 at 10° from the normal to the bc plane and 24.1 at 10° from c, with a harmonic mean of 15.7.", "The remaining notes are on the crystal's structure and ground state.", "The crystal's relaxation moved far from the starting structure."]}, "run_times": {"this_property": ["r²SCAN single point with band energies, 15 runs (9 atoms, 240 k-points): from 13 s (bands at 125 k-points) to 39 s (bands at 1,174 k-points) on 16 vCPUs (AMD EPYC), summing to 6.4 min.", "BoltzTraP2, band interpolation and Boltzmann transport, 4 runs (9 atoms, 5 bands): from 11 s (125 irreducible k-points) to 38 s (2,378 irreducible k-points) on 4 vCPUs (AMD EPYC), summing to 82 s.", "BoltzTraP2, band interpolation and Boltzmann transport (9 atoms, 5 bands, 7,046 irreducible k-points): 3.6 min on 32 vCPUs (AMD EPYC).", "Together these used 3.7 vCPU-hours."]}}